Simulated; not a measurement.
{"property": "capture of carriers at a defect's level", "host": "rock-salt MgO", "formula": "MgO", "space_group": "Fm-3m", "defect": "P on a site of O", "symbol": "P_O", "level": "(0/-1)", "series": ["Capture at the levels of P_O in rock-salt MgO", "Capture at the (0/-1) level of P_O in rock-salt MgO, alone and with a neighbouring defect", "Capture at the (0/-1) level of defects on a site of O in rock-salt MgO", "Capture at the (0/-1) level of P on an anion's site, in several hosts"], "method": "Every value is calculated by DFT, and not measured, in our plane-wave PAW DFT code. Each is under its method's name: the screened hybrid HSE06; DD-r²SCAN, which is r²SCAN with a share of 1/ε∞ = 0.333 of unscreened exact exchange; the middle-range hybrid HISS; or plain r²SCAN, whose gap is too narrow. The cell has 160 sites, on r²SCAN's lattice, with one mean-value k-point and smooth cutoffs centred on 510 eV (HSE06 and HISS) and 540 eV (DD-r²SCAN and r²SCAN). Each charge's start came from a search of many sites, shapes and spins in r²SCAN and HSE06. HSE06 relaxed those starts. To find two states that a downhill path joins, one charge's structure is then given the other charge and relaxed. Each method relaxed both states at those spins, and followed each along the line through the minima, with closed shells kept unpolarised. Lower electronic states were searched for at both minima's structures, and not at the other points. The points take a looser SCF tolerance than the default, which moved a test's energy by under 0.2 meV. Where the carrier leaves its orbital on the defect, the difference of the two curves is extended as a straight line. Levels have Kumagai and Oba's correction (Phys. Rev. B 89, 195205), and count from that method's own band edges. The ions beyond the cell are added, as a second vibration that a point charge displaces, to the relaxation energies, Huang–Rhys factors, light, barriers and cross-sections. Cross-sections follow Alkauskas, Yan and Van de Walle (Phys. Rev. B 90, 075202), on each method's anharmonic curves. All take HSE06's electron–phonon coupling with the bands within 26 meV of the edge, uncorrected for the cell's charge, and a point charge's Sommerfeld factor at HSE06's harmonic mean mass. That analysis is by our own code. There is no spin–orbit coupling, dispersion term, vibrational entropy or narrowing of the gap by vibrations.", "lab_check": {"result": "This kind missed most of the marks that were set before it was compared with measurements. Only its levels passed. The figures are HSE06's, mostly for Si, Ge and GaN, and no gate oxide or silicon nitride was checked.", "levels": "Passed in HSE06 and DD-r²SCAN, and missed in the other two. 55 of 57 were found, and missed by 0.13 eV on average (10% of the gap), and by up to 0.67. DD-r²SCAN's missed by 0.13, HISS's by 0.18 and r²SCAN's by 0.28. Differences within a host missed by 0.14 eV, which is 90% of their mean size, though those over 0.2 eV had the right sign in 93% of pairs. The only three in oxides (Ga₂O₃ and ZnO) were all about 0.4 eV too shallow (34 to 71% of their depth). HSE06's gaps of GaN and AlN are 8% too narrow, and the other hybrids' 5 to 16% too wide. Oxides' gaps may be further off.", "relaxation_energies": "Missed. 20 were too large by 0.17 eV on average (53% of the measured mean), as an offset and not a factor, and the other hybrids' were larger still. In GaN about 0.07 eV of that comes from how the measured ones are defined. Changes within a host were good to 28%, and those over 0.1 eV had the right sign in 96% of pairs. Ten phonon energies were 37% too low, largely as they leave out the ions beyond the cell.", "light": "Missed. All 16 energies were too low, by 0.45 eV on average (17%; DD-r²SCAN's missed by 12% and HISS's by 11%) and by up to 1.3 in ZnO, though changes over 0.2 eV within a host all had the right sign. Ten widths in GaN were within 11% on average, but their order was unreliable.", "cross_sections": "Missed badly. 30 of 44 got a value. The 16 that release under three times their relaxation energy were off by a median factor of 10, and by up to 10⁵. The other 14 were off by a median factor of about 6,000, and by up to 10¹⁰ or more, nearly all too low, as were all 7 at attractive centres.", "barriers": "Missed. The cross-sections' own had a value for only 11, which missed by 0.02 eV on average, or as much as their size. Of the 16 classical barriers on the curves, 8 were under 0.1 eV, and the rest were 0.12 to 2.3 eV. So a high barrier or a small cross-section here doesn't show that the real capture is slow."}, "known_error": "A random sample, of 69 levels of 25 defects, was repeated in HSE06 in a cell about twice as large, at one k-point. In gaps over 2 eV the levels moved by 0.3% of the gap on average, the relaxation energies by 1.5% of their mean and the barriers by 5% of theirs. In narrower gaps those were 1.3%, 7% and 27%, the last mostly in a few cases. Cross-sections typically moved under twofold, but at worst by over 10⁵ (in Ge). By the later, fuller set of those repeats, about one in nine distances between the minima, and one in seven Huang–Rhys factors, moved by 10% or more. Searching 26 crossings in all coordinates changed their barriers by about 20% of their mean, and lowered 5 by over 0.1 eV. In a small cell, VASP's HSE06 repeated 172 sums of the two relaxation energies to 0.3% of their mean in the wider gaps, and to 0.5% in the narrower. In one more it ended in another electronic state, and was 55% higher. A barrier that rests on an extended curve is rough. Searching 47 defects again, with three times the random moves, found a state that was over 0.1 eV lower at 5 of their 154 stable charges (3%), all in oxides.", "definitions": "Q is the mass-weighted distance along the straight line from the higher charge's minimum (x = 0) to the lower's (x = 1). A charge's relaxation energy is its energy at the other's structure above its own minimum. Its phonon energy is from the cell's curvature along Q about that minimum, and its Huang–Rhys factor counts the phonons in its relaxation. A barrier on the curves is the least classical energy at which the two states meet, with the carrier at its band's edge. Tunnelling or a crossing off the line can make a real activation energy far lower, and a repulsive centre's field adds to it. Marcus's is (released − λ)²/4λ, for the mean relaxation energy λ, where the two are within twofold. A capture is inverted if it releases more than the final charge's relaxation energy. Light's energies are vertical ones, between the level and that band's edge. They're given where they lie in the gap and both charges keep the carrier on the defect, and don't show that it glows. A width is at half height, for a Gaussian. It takes one vibration along the line for all those in the cell, and so is narrower than they would give wherever soft and stiff ones both take part. A cross-section is for direct capture by many phonons alone, into one final structure, and is the coefficient over √(3kT/m), with the density-of-states mass. It leaves out capture through excited or hydrogen-like states, other vibrations, Auger capture and light, so a real one can be far larger. The carrier is taken to be in its band, though many oxides trap holes by themselves. A host's atom between the sites, with an empty site beside it, has sometimes just swung aside by about 1 Å, with its bonds whole. A small v is a vacancy.", "notes_with_values_in_HSE06_unless_they_name_another_method": ["Some of these results are doubtful; see the notes after them."], "band_gap_eV": {"HSE06": 6.54, "DD-r²SCAN": 8.62, "HISS": 7.81, "r²SCAN": 5.69}, "level_above_valence_band_eV": {"HSE06": 3.14, "DD-r²SCAN": 4.27, "HISS": 3.78, "r²SCAN": 2.49}, "distance_between_the_minima_u½Å": {"HSE06": 1.31, "DD-r²SCAN": 1.33, "HISS": 1.33, "r²SCAN": 1.28}, "longest_move_of_an_atom_Å": {"HSE06": 0.08, "DD-r²SCAN": 0.08, "HISS": 0.08, "r²SCAN": 0.08}, "part_of_each_relaxation_energy_from_ions_beyond_the_cell_eV": 0.42, "states": [{"charge": 0, "net_spin_μB": 1, "structure_in_HSE06": "One P lies on a 6-fold site of O, with 6 Mg at 2.31 Å.", "relaxation_energy_eV": {"HSE06": 1.06, "DD-r²SCAN": 1.12, "HISS": 1.13, "r²SCAN": 1.01}, "phonon_energy_meV": {"HSE06": 56, "DD-r²SCAN": 58, "HISS": 58, "r²SCAN": 56}, "Huang_Rhys_factor": {"HSE06": 16.0, "DD-r²SCAN": 17.0, "HISS": 17.0, "r²SCAN": 15.0}}, {"charge": -1, "net_spin_μB": 0, "structure_in_HSE06": "One P lies on a 6-fold site of O, with 6 Mg at 2.27 Å.", "relaxation_energy_eV": {"HSE06": 1.09, "DD-r²SCAN": 1.15, "HISS": 1.16, "r²SCAN": 1.06}, "phonon_energy_meV": {"HSE06": 58, "DD-r²SCAN": 59, "HISS": 59, "r²SCAN": 58}, "Huang_Rhys_factor": {"HSE06": 16.0, "DD-r²SCAN": 17.0, "HISS": 17.0, "r²SCAN": 16.0}}], "electron_capture": {"reaction": "P_O(0) + e⁻ → P_O(-1)", "centre": "neutral", "energy_released_eV": {"HSE06": 3.4, "DD-r²SCAN": 4.35, "HISS": 4.03, "r²SCAN": 3.2}, "barrier_on_the_curves_eV": {"HSE06": 1.21, "DD-r²SCAN": 2.22, "HISS": 1.76, "r²SCAN": 1.06}, "Marcus's_barrier_eV": {"HSE06": 1.25, "DD-r²SCAN": 2.27, "HISS": 1.81, "r²SCAN": 1.13}, "emitted_light_eV": {"HSE06": 2.31, "DD-r²SCAN": 3.2, "HISS": 2.87, "r²SCAN": 2.14}, "its_width_at_0_K_eV": {"HSE06": 0.65, "DD-r²SCAN": 0.67, "HISS": 0.67, "r²SCAN": 0.64}, "absorbed_light_that_frees_the_carrier_eV": {"HSE06": 4.46, "DD-r²SCAN": 5.47, "HISS": 5.16, "r²SCAN": 4.22}, "doubts_on_the_cross_section": "In HSE06 the capture releases over three times its relaxation energy, where one vibration gives far too little, and other routes usually take over. The coupling along the line is very weak, as it is where symmetry forbids it, so other vibrations, or a band just past the edge, may carry the capture.", "direct_multiphonon_cross_section_at_300_K_cm²": {"HSE06": "under 1e-24", "DD-r²SCAN": "under 1e-24", "HISS": "under 1e-24", "r²SCAN": "under 1e-24"}, "in_HSE06": {"coupling_eV_per_u½Å": 0.0001, "coupling_taken_at": "P_O(0)", "Sommerfeld_factor_at_300_K": 1.0}}, "hole_capture": {"reaction": "P_O(-1) + h⁺ → P_O(0)", "centre": "attractive", "energy_released_eV": {"HSE06": 3.14, "DD-r²SCAN": 4.27, "HISS": 3.78, "r²SCAN": 2.49}, "barrier_rests_on_an_extended_curve_in": "HSE06, DD-r²SCAN, HISS and r²SCAN", "barrier_on_the_curves_eV": {"HSE06": 1.03, "DD-r²SCAN": 2.22, "HISS": 1.56, "r²SCAN": 0.53}, "Marcus's_barrier_eV": {"HSE06": 0.99, "DD-r²SCAN": 2.16, "HISS": 1.51, "r²SCAN": 0.51}, "emitted_light_eV": {"HSE06": 2.08, "DD-r²SCAN": 3.15, "HISS": 2.65, "r²SCAN": 1.48}, "absorbed_light_that_frees_the_carrier_eV": {"HSE06": 4.23, "DD-r²SCAN": 5.42, "HISS": 4.94, "r²SCAN": 3.55}, "doubts_on_the_cross_section": "An attractive centre often captures much faster through its hydrogen-like states.", "direct_multiphonon_cross_section_at_300_K_cm²": {"HSE06": 1.1e-21, "DD-r²SCAN": "under 1e-24", "HISS": "under 1e-24", "r²SCAN": 1.9e-18}, "in_HSE06": {"coupling_eV_per_u½Å": 0.016, "coupling_taken_at": "P_O(0)", "Sommerfeld_factor_at_300_K": 15.0, "coefficient_at_300_K_cm³_per_s": 8.4e-15, "cross_section_cm²": {"150 K": 6.3e-22, "450 K": 4.6e-21}, "its_activation_energy_near_300_K_eV": 0.06}}, "agreement_between_methods": {"the_level_lies": {"in the gap's lower half": "HSE06, DD-r²SCAN, HISS and r²SCAN"}, "the_lower_barrier_on_the_curves_is": {"the hole's": "HSE06, HISS and r²SCAN", "neither, within 0.05 eV or both too high": "DD-r²SCAN"}, "the_electron's_capture_is": {"inverted": "HSE06, DD-r²SCAN, HISS and r²SCAN"}, "the_hole's_capture_is": {"inverted": "HSE06, DD-r²SCAN, HISS and r²SCAN"}, "range_of_λ_among_the_hybrids_as_percent_of_its_mean": 6}, "atoms_in_HSE06": {"orbital_that_takes_the_carrier": "By Löwdin's projections at x = 0.5 and one k-point, which can make like atoms differ, it has 71% on P1 (mostly p), and 1% on the half of the atoms that is furthest from the defect.", "bonds_and_near_distances_that_change_most_Å_from_0_to_-1": ["O4–Mg12 2.092 → 2.039", "Mg11–O3 2.092 → 2.039", "O1–Mg8 2.091 → 2.038", "Mg7–O2 2.091 → 2.038", "Mg10–O3 2.091 → 2.039", "Mg9–O4 2.091 → 2.039"], "columns": "atom | place at x = 0, in Å from the defect's middle | move to x = 1, in Å | moments at x = 0 and 1, in μB | Bader charges likewise", "nearest_atoms": ["P1 | 0.00 0.00 0.00 | 0.00 0.00 0.00 | 0.54 0.00 | -1.67 -2.29", "Mg1 | -0.04 0.04 -2.31 | 0.04 -0.04 0.04 | 0.03 0.00 | 1.71 1.71", "Mg2 | 0.04 -0.04 2.31 | -0.04 0.04 -0.04 | 0.03 0.00 | 1.71 1.71", "Mg3 | -2.31 -0.04 -0.04 | 0.04 0.04 0.04 | 0.03 0.00 | 1.71 1.71", "Mg4 | 2.31 0.04 0.04 | -0.04 -0.04 -0.04 | 0.03 0.00 | 1.71 1.71", "Mg5 | 0.04 2.31 -0.04 | -0.04 -0.04 0.04 | 0.03 0.00 | 1.71 1.71", "Mg6 | -0.04 -2.31 0.04 | 0.04 0.04 -0.04 | 0.03 0.00 | 1.71 1.71", "O1 | 2.13 0.01 -2.13 | 0.06 -0.01 -0.06 | 0.04 0.00 | -1.72 -1.74", "O2 | -2.13 -0.01 2.13 | -0.06 0.01 0.06 | 0.04 0.00 | -1.72 -1.74", "O3 | -2.13 2.13 -0.01 | -0.06 0.06 0.01 | 0.04 0.00 | -1.72 -1.74", "O4 | 2.13 -2.13 0.01 | 0.06 -0.06 -0.01 | 0.04 0.00 | -1.72 -1.74", "Mg7 | -2.12 0.00 4.22 | -0.01 0.00 0.00 | 0.00 0.00 | 1.74 1.74", "Mg8 | 2.12 0.00 -4.22 | 0.01 0.00 0.00 | 0.00 0.00 | 1.74 1.74", "Mg9 | 4.22 -2.12 0.01 | 0.00 -0.01 0.00 | 0.00 0.00 | 1.74 1.74", "Mg10 | -4.22 2.12 -0.01 | -0.01 0.01 0.00 | 0.00 0.00 | 1.74 1.74", "Mg11 | -2.12 4.22 0.00 | -0.01 0.00 0.00 | 0.00 0.00 | 1.74 1.74", "Mg12 | 2.12 -4.22 0.00 | 0.01 0.00 0.00 | 0.00 0.00 | 1.74 1.74"]}, "curves_in_HSE06": {"columns": "x | Q in u½Å | the cell's energy in eV above its own minimum, of P_O(0) | of P_O(-1). Brackets mark a point that the curve leaves out, as one charge's electrons are changing their state there or before it, and a dash one that wasn't obtained.", "points": ["-2.02 | -2.64 | 2.597 | 5.852", "-1.48 | -1.93 | 1.398 | 4.003", "-0.96 | -1.26 | 0.599 | 2.548", "-0.47 | -0.61 | 0.140 | 1.430", "0.00 | 0.00 | 0.000 | 0.671", "0.25 | 0.33 | 0.040 | 0.379", "0.50 | 0.65 | 0.162 | 0.169", "0.75 | 0.98 | 0.364 | 0.043", "1.00 | 1.31 | (0.642) | 0.000", "1.45 | 1.90 | (1.194) | 0.141", "1.94 | 2.53 | – | 0.602", "2.43 | 3.17 | – | 1.402", "2.94 | 3.84 | – | 2.602"]}, "repeats": {"HSE06_in_78_sites_at_one_k_point": {"level_above_valence_band_eV": 3.13, "distance_u½Å": 1.2, "relaxation_energies_eV": [1.07, 1.1], "barriers_eV": {"electron": 1.19}}, "HSE06_in_350_sites_at_one_k_point": {"level_above_valence_band_eV": 3.12, "distance_u½Å": 1.4, "relaxation_energies_eV": [1.06, 1.08], "barriers_eV": {"electron": 1.26}, "cross_sections_at_300_K_cm²": {"electron": "under 1e-24", "hole": 7e-22}}}, "host_crystal": {"primitive_cell_Å": ["2.1019 -2.1019 0.0000", "-2.1019 0.0000 -2.1019", "2.1019 2.1019 0.0000"], "supercell_matrix": [[1, 4, 5], [-1, -2, 3], [3, -2, -1]], "nearest_image_Å": 12.6, "means_over_directions_in_r²SCAN": {"optical_permittivity": 3.01, "static_permittivity": 9.8, "mean_longitudinal_optical_phonon_meV": 89}, "masses_of_one_band_and_valley_in_HSE06": {"electron": {"density_of_states": 0.36, "harmonic_mean": 0.36}, "hole": {"density_of_states": 2.3, "harmonic_mean": 0.86}}}, "notes_on_the_results": {"notes_with_values_in_HSE06_unless_they_name_another_method": ["In HSE06, DD-r²SCAN, HISS and r²SCAN the carrier changes its orbital on the defect between the minima. The curves keep to one orbital, so barriers beyond that change are less sure."]}, "run_times": ["HSE06 relaxation and search for lower electronic states in our DFT code, 3 runs (160 atoms): 17 to 23 s each on one H200.", "HSE06 in our DFT code: both charges' relaxations, the points of both curves, and the searches for lower electronic states, 3 runs (78 to 350 atoms): 81 to 754 s each on one H200.", "HSE06 relaxation of the perfect supercell, and band edges in the primitive cell, in our DFT code (160 atoms): 14 s on one H200.", "HSE06 electron–phonon couplings with the band edges in our DFT code, 2 runs (160 to 350 atoms): 100 to 475 s each on one H200.", "DD-r²SCAN in our DFT code: both charges' relaxations, the points of both curves, and the searches for lower electronic states (160 atoms): 308 s on one H200.", "DD-r²SCAN relaxation of the perfect supercell, and band edges in the primitive cell, in our DFT code (160 atoms): 20 s on one H200.", "HISS in our DFT code: both charges' relaxations, the points of both curves, and the searches for lower electronic states (160 atoms): 263 s on one H200.", "HISS relaxation of the perfect supercell, and band edges in the primitive cell, in our DFT code (160 atoms): 35 s on one H200.", "r²SCAN in our DFT code: both charges' relaxations, the points of both curves, and the searches for lower electronic states (160 atoms): 705 s on 32 vCPUs (AMD EPYC).", "r²SCAN relaxation of the perfect supercell, and band edges in the primitive cell, in our DFT code (160 atoms): 13 s on 32 vCPUs (AMD EPYC).", "HSE06 relaxation of the perfect supercell, and band edges in the primitive cell, in our DFT code, 2 runs (78 to 350 atoms): 12 to 18 s each on one H100.", "two points in the RPA on HSE06's orbitals in our DFT code, in the small cell, 2 runs (78 atoms): 75 to 133 s each on one H200."]}